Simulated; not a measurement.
{"formula": "LaIn(AsO4)2", "space_group": "I-4", "property": "band gap", "method": {"name": "HSE06, without phonons or spin–orbit coupling, but for the values that name the coupling", "program": "dft", "known_error": "In our tests on 31 oxides and halides of Zn, Cd, Ga, In, Ge, Sn or Sb, HSE06's gap was nearly always narrower than the measured one, by 0.55 eV on average."}, "values": {"band_gap_eV": 3.76, "gap_type": "direct", "valence_top_at": "Γ", "conduction_bottom_at": "Γ", "least_direct_gap_eV": 3.76, "band_gap_with_spin_orbit_eV": 3.75}, "structure": {"cell": {"a": 5.015, "c": 11.577}, "sites": [["La", "2a", 0, 0, 0], ["In", "2c", 0, 0.5, 0.25], ["As", "2b", 0, 0, 0.5], ["As", "2d", 0, 0.5, 0.75], ["O", "8g", 0.1339, 0.2489, 0.4194], ["O", "8g", 0.1581, 0.7505, 0.8223]], "relaxed_in": "r²SCAN", "starting_structure": "a calculated one from the Alexandria database"}, "ground_state": {"method": "r²SCAN", "program": "dft", "energy_above_hull_meV_per_atom": 67, "band_gap_eV": 2.66, "magnetic_order": "none"}, "notes_on_the_results": {"notes": ["The gap with spin–orbit coupling is HSE06's, less the 0.01 eV that the coupling takes from the gap in r²SCAN on this structure."]}, "run_times": {"this_property": ["HSE06 single point with band energies (12 atoms, 75 k-points, bands at 6 k-points): 34 s on 16 vCPUs (AMD EPYC).", "r²SCAN+SOC single point with band energies (12 atoms, 75 k-points, with a search for the band edges over many further k-points): 26 s on 16 vCPUs (AMD EPYC).", "Together these used 16 vCPU-minutes.", "Of these, the runs added for a study of the band edges with spin–orbit coupling (methods run: r²SCAN+SOC) used 6.9 vCPU-minutes.", "A calculation may also rest on runs that weren't added for it."]}}